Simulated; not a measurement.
{"formula": "Y2NS", "space_group": "R-3m", "property": "optical response and colour of a metal", "method": {"name": "r²SCAN", "program": "dft", "known_error": "In our tests on 21 metals, its reflectance near 633 nm missed the measured one by 4 percentage points in the median, but by 19 to 28 in copper, TiN and AuAl₂, and in an earlier test by 38 in VN."}, "notes": ["The spectrum is that of independent particles, without local fields or spin–orbit coupling. The free electrons' damping isn't calculated, but taken as 0.1 eV. The transitions between bands are smeared by 0.1 eV, and their lifetimes, which would smooth peaks and dips, are left out.", "A reflectance is a flat surface's at normal incidence, and the colour is that of its mirror reflection in daylight. They and ε are means over polarisations. The film is free-standing and has that mean ε, and the sunlight is AM1.5G. The sphere is far smaller than the wavelength, and a value for a range is a mean over photon energy. The dip is the lowest clear local minimum from 390 to 750 nm, and its place is only rough.", "The lowest plasmon is taken as the first energy at which ε₁ rises through zero with an ε₂ under 2, or under 5 if that zero is sharp. The strongest peak of energy loss can lie far higher."], "structure": {"cell": {"a": 3.626, "c": 18.68}, "sites": [["Y", "6c", 0, 0, 0.2636], ["N", "3a", 0, 0, 0], ["S", "3b", 0, 0, 0.5]], "relaxed_in": "r²SCAN", "starting_structure": "a calculated one from the Alexandria database"}, "values": {"unscreened_plasma_energy_of_free_electrons_eV": 4.5, "least_unscreened_plasma_energy_over_polarisations_eV": 3.97, "polarisation_of_plasmon_and_onset": "across c", "lowest_plasmon_eV": 2.33, "interband_onset_eV": 0.6, "width_of_clear_window_above_plasmon_eV": 0.0, "reflectance_percent": {"450 nm": 9, "550 nm": 25, "633 nm": 50, "650 nm": 52}, "permittivity_at_633_nm": {"ε1": -2.4, "ε2": 3.5}, "dip_in_reflectance": {"wavelength_nm": 480, "reflectance_percent": 7}, "interband_ε2": {"0.5 eV": 0.02, "0.75 eV": 14, "1 eV": 8.3, "1.25 eV": 7.5, "1.5 eV": 9.4, "2 eV": 3.0, "3 eV": 1.2, "5 eV": 5.1}, "plasmonic_quality_−ε1/ε2_at_633_nm": 0.7, "colour_CIELAB": {"L*": 59, "a*": 22, "b*": 41, "C*": 46}, "sunlight_absorbed_by_an_opaque_piece_percent": 52, "daylight_through_a_10_nm_film_percent": 78, "width_of_hyperbolic_range_eV": 0.23, "absorption_of_a_small_sphere_in_water_um2_per_um3": {"400 to 700 nm": 27, "700 to 1350 nm": 14}, "mean_interband_ε2_from_800_to_2500_nm": 8.6}, "ground_state": {"method": "r²SCAN", "program": "dft", "energy_above_hull_meV_per_atom": 9, "magnetic_order": "none"}, "notes_on_the_results": {"notes": ["The free electrons' plasma energy is 4.50 eV (4.7 across c and 4.0 along c). The plasmon is given for light polarised across c, where the crystal conducts best. With the transitions between bands, the lowest plasmon lies at 2.33 eV, where that polarisation's ε₁ rises through zero and ε₂, with the free electrons' part, is 1.4. By axis, the lowest plasmons are: 2.33 eV across c and 1.02 eV along c.", "Up to 8 eV, the mean ε₂ of the transitions between bands has local peaks of 17 at 0.8 eV, 12 at 1.4 eV and 4.7 at 3.8 eV. For light polarised across c, the ε₂ of the transitions between bands first reaches 1 at 0.60 eV. It is over 1 at the plasmon, so no clear window, in which it would stay under 1, opens there.", "At 633 nm, by axis, ε is −2.8 + 2.6i across c and −1.8 + 5.3i along c. Depending on the polarisation, it reflects 54% across c and 41% along c, a contrast of 13 points.", "Between 0.5 and 5 eV, a small sphere of it in water absorbs with its most prominent peak at 1.97 eV, where its cross-section for each volume is 62 μm² per μm³ and ε is −2.7 + 2.5i for the polarisation that absorbs most. The sphere's plasmon needs ε₁ near −3.5 and a small ε₂.", "From 1.06 eV to 1.29 eV the crystal is hyperbolic: ε₁ is negative for one polarisation and positive for another, and in both larger in size than ε₂. The loss matters least at 1.12 eV, where ε is −16 + 9.8i across c and 5.7 + 2.0i along c. Its lower end is set by the positive ε₁, and just beyond it ε is 1.6 + 2.0i along c. Its upper end is set by the positive ε₁, and just beyond it ε is 15 + 16i along c."]}, "run_times": {"this_property": ["r²SCAN single point with independent-particle optics (4 atoms, 864 k-points, 32 empty bands, k·p interpolation between the k-points): 4.4 min on 4 vCPUs (AMD EPYC)."]}}